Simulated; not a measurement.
{"formula": "ZnSiN2", "space_group": "Pna2_1", "property": "lattice thermal conductivity", "of": {"temperature_K": 300}, "method": {"name": "the phonons' Boltzmann equation with three-phonon, four-phonon and isotope scattering, and wave-like tunnelling between branches, on forces from r²SCAN", "program": "The DFT code, phono3py 4.13 and FourPhonon 1.3, with our own scripts for the force constants", "known_error": "In our test of r²SCAN near 300 K on 44 crystals that are bonded in three dimensions, it lay typically 13% above single crystals' measured values and 50% above polycrystals', and one in ten was off by a factor of 2."}, "notes": ["The crystal is taken as perfectly ordered, and any mixing of its elements on one kind of site, as in a solid solution, would usually lower the conductivity, and greatly if their masses differ widely.", "The conductivity is a mean over directions, for the perfect lattice as it is at 0 K, whether or not that survives to this temperature.", "The force constants were fitted to the forces in 86 randomly displaced supercells, with Born charges found by perturbation theory with r²SCAN.", "The strongest bonds set the cubic forces' share, which says little of a loosely held atom.", "The carriers' medians are weighted by the heat that each mode carries, and that of the free path needn't be the product of the other two. These medians follow whichever modes still carry the heat, so more scattering can raise them.", "Branches are counted from the lowest at each wavevector.", "The phonons' mesh has 441 wavevectors, and a listed mode's share of the heat is that of all its equivalent wavevectors together. The modes nearest Γ also stand for the longer waves that the mesh misses, so their shares, and those of the lowest frequencies, depend on the mesh.", "The grains' walls are taken to scatter every phonon.", "Wavevectors q are in the reciprocal axes of the conventional cell.", "The remaining notes are on the crystal's structure and ground state.", "The gap in r²SCAN is typically 20 to 30% too narrow, by our tests."], "values": {"conductivity_W_per_m_K": 54, "conductivity_by_axis_W_per_m_K": {"a": 50, "b": 52, "c": 60}, "isotopically_pure_conductivity_W_per_m_K": 56, "conductivity_in_100_nm_grains_W_per_m_K": 10, "lattice_thermal_diffusivity_mm2_per_s": 21, "isochoric_heat_capacity_MJ_per_m3_K": 2.55, "heat_carriers": {"median_free_path_nm": 690, "median_speed_km_per_s": 4.7, "median_lifetime_ps": 130, "percent_of_heat_capacity_that_carries_half_the_heat": 0.33}, "frequency_below_which_heat_is_carried_cm-1": {"50%": 69, "90%": 116}, "percent_of_heat_by_frequency_cm-1": {"0 to 40": 13, "40 to 60": 25, "60 to 80": 26, "80 to 100": 20, "100 to 120": 9, "120 to 140": 3, "140 to 160": 1, "over 160": 4}, "percent_of_heat_by_branch": {"1": 40, "2": 33, "3": 22, "4": 0, "5": 0, "6": 0, "7 to 48": 4}, "modes_that_carry_the_most_heat": [{"branch": 1, "at": "q = (0, 0, 1/9)", "equivalent_wavevectors": 2, "frequency_cm-1": 32, "speed_km_per_s": 4.3, "lifetime_ps": 790, "percent_of_heat": 5.1}, {"branch": 2, "at": "q = (0, 0, 1/9)", "equivalent_wavevectors": 2, "frequency_cm-1": 36, "speed_km_per_s": 4.7, "lifetime_ps": 630, "percent_of_heat": 4.8}, {"branch": 3, "at": "q = (1/7, 0, 0)", "equivalent_wavevectors": 2, "frequency_cm-1": 79, "speed_km_per_s": 8.1, "lifetime_ps": 140, "percent_of_heat": 4.1}, {"branch": 1, "at": "q = (0, 1/7, 1/9)", "equivalent_wavevectors": 4, "frequency_cm-1": 51, "speed_km_per_s": 4.8, "lifetime_ps": 280, "percent_of_heat": 4.0}, {"branch": 2, "at": "q = (1/7, 0, 0)", "equivalent_wavevectors": 2, "frequency_cm-1": 47, "speed_km_per_s": 4.9, "lifetime_ps": 360, "percent_of_heat": 4.0}, {"branch": 1, "at": "q = (1/7, 1/7, 1/9)", "equivalent_wavevectors": 8, "frequency_cm-1": 66, "speed_km_per_s": 4.5, "lifetime_ps": 160, "percent_of_heat": 3.8}, {"branch": 3, "at": "q = (0, 0, 1/9)", "equivalent_wavevectors": 2, "frequency_cm-1": 71, "speed_km_per_s": 9.3, "lifetime_ps": 120, "percent_of_heat": 3.7}, {"branch": 2, "at": "q = (0, 1/7, 0)", "equivalent_wavevectors": 2, "frequency_cm-1": 40, "speed_km_per_s": 5.2, "lifetime_ps": 380, "percent_of_heat": 3.6}], "heat_capacity_weighted_anharmonic_linewidth_percent_of_frequency": 0.75, "cubic_forces_at_classical_thermal_displacements_percent_of_harmonic": 12, "four_phonon_percent_of_heat_carrying_phonons_scattering": 4, "tunnelling_percent_of_conductivity": 0}, "structure": {"cell": {"a": 5.235, "b": 6.254, "c": 5.022}, "sites": [["Zn", "4a", 0.0837, 0.1245, 0], ["Si", "4a", 0.0727, 0.6251, 0.0009], ["N", "4a", 0.0555, 0.5988, 0.3468], ["N", "4a", 0.1077, 0.1519, 0.4055]], "relaxed_in": "r²SCAN", "starting_structure": "a calculated one from the Materials Project"}, "ground_state": {"method": "r²SCAN", "program": "dft", "energy_above_hull_meV_per_atom": 0, "magnetic_order": "none"}, "notes_on_the_results": {"notes": ["The conductivity would be 4% higher without four-phonon scattering, and unchanged in the relaxation-time approximation.", "Our own correction for the longest sound waves, which phono3py's mesh samples poorly, gives 25% of the conductivity.", "A separate calculation of its harmonic spectrum, by frozen waves, found no imaginary mode at its own wavevectors."]}, "run_times": {"this_property": ["Drawing of randomly displaced supercells: 2 s on 4 vCPUs (Intel Xeon).", "r²SCAN single point, 58 runs: from 7 s (64 atoms, 2×2×2 k-mesh) to 32 s (80 atoms, 2×2×2 k-mesh) on 16 vCPUs, summing to 11 min.", "r²SCAN single point, 32 runs: from 11 s (48 atoms, 2×2×2 k-mesh) to 60 s (64 atoms, 6 k-points) on 4 vCPUs, summing to 11 min.", "r²SCAN DFPT permittivity and Born charges with their ground state (16 atoms, 72 k-points, 288-point k-mesh for the field's response in a reduced basis): 98 s on 16 vCPUs (Intel Xeon).", "phono3py and FourPhonon, phonon Boltzmann transport with three-phonon scattering and randomly sampled four-phonon processes, after a fit of force constants to given forces (16 atoms, 441 three-phonon q-points): 3.2 min on 16 vCPUs (Intel Xeon).", "Together these used 5.1 vCPU-hours."]}}